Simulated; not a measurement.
{"formula": "SnTa(PO4)3", "space_group": "R3c", "property": "spin–orbit splittings at the band edges", "method": {"name": "r²SCAN with spin–orbit coupling", "program": "dft", "known_error": "In our tests on 11 semiconductors with no atom heavier than tellurium, r²SCAN's split-off energies were typically 5% under the measured ones (in Carrier and Wei, arXiv:cond-mat/0403409), while its gaps are usually too narrow, and its spin splittings have had only one test against measurement (Sakano et al., arXiv:1205.3005)."}, "notes": ["The bands, and so the gap, were made self-consistent with spin–orbit coupling, with no atom moved.", "Coordinates of k are in the reciprocal axes of the conventional cell.", "The remaining notes are on the crystal's structure and ground state.", "In a wide-gap oxide of Ti, V, Nb, Ta, Mo or W, the gap in r²SCAN is typically 0 to 15% below the measured edge of absorption, by our tests."], "structure": {"cell": {"a": 8.667, "c": 22.494}, "sites": [["Sn", "6a", 0, 0, -0.0002], ["Ta", "6a", 0, 0, 0.212], ["P", "18b", 0.002, 0.2861, 0.1046], ["O", "18b", 0.0377, 0.2012, 0.7609], ["O", "18b", 0.0401, 0.2094, 0.0498], ["O", "18b", 0.1566, 0.4716, 0.1138], ["O", "18b", 0.1674, 0.4683, 0.826]], "relaxed_in": "r²SCAN", "starting_structure": "a calculated one from the Materials Project"}, "values": {"r²SCAN_gap_without_the_coupling_eV": 4.39, "r²SCAN_gap_with_the_coupling_eV": 4.32, "valence_top_at": "Γ", "conduction_bottom_at": "zone-boundary point k = (0, 0.5, 1)", "valence_spin_splitting_meV": 0, "valence_spin_splitting_coefficient_α_eV_Å": "under 0.05", "conduction_spin_splitting_meV": 0, "conduction_spin_splitting_coefficient_α_eV_Å": 0.07}, "ground_state": {"method": "r²SCAN", "program": "dft", "energy_above_hull_meV_per_atom": 0, "magnetic_order": "none"}, "notes_on_the_results": {"notes": ["Without the coupling, neither edge is a threefold level that lies clear of the other bands, so no split-off energy is given.", "Spins at the valence edge: the band's two branches lie within 1 meV of each other. Near Γ they have no splitting that is linear in k, or one with a coefficient under 0.05 eV Å. The fit gives about 0.015, which is too small to be resolved here.", "Spins at the conduction edge: the band's two branches lie within 1 meV of each other. Near the zone-boundary point k = (0, 0.5, 1) they part by 2αk, with a linear coefficient α of 0.07 eV Å along [1 0 0], under 0.05 along [1 2 2], and next to nothing at right angles to both. The spins circle round the point at right angles to k, in Rashba's pattern. Their component along any one axis makes up at most 72% of their squared length, with each direction of k weighted by its splitting squared. Rashba's pattern makes up 94% of the spins' squared length, with the same weights."]}, "run_times": {"this_property": ["r²SCAN+SOC single point with band energies (34 atoms, 25 k-points, with a search for the band edges over many further k-points): 1.8 min on 16 vCPUs (AMD EPYC)."]}}